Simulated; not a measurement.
{"property": "formation energy and charge levels of a defect in a 2D semiconductor or insulator", "host": "monolayer WS₂ (2H)", "formula": "WS2", "defect": "an adatom of Ti", "symbol": "Ti_ad", "series": ["Adatoms on monolayer WS₂, with what is put in changing", "Monolayers with Ti as an adatom, with the host changing", "Ti_ad in monolayer WS₂, with the biaxial strain changing"], "method": "Plane-wave PAW DFT in our DFT code, on a free-standing monolayer that repeats only in its plane, with no symmetry and no vibrations. r²SCAN+rVV10 made 120 rough relaxations in a cell of 48 sites at one k-point, from different sites, remade bonds, random moves and net spins, and from the lowest neutral shapes among 120 relaxations in the learned potential PET-MAD and in another. r²SCAN+rVV10 relaxed the lowest few at each charge in the main cell of 108 sites at Γ, and HSE06, which has no dispersion here, relaxed the lowest few of those, and each charge's shape at the next. r²SCAN+rVV10 also tried HSE06's lowest. rev-vdW-DF2 relaxed only r²SCAN+rVV10's lowest, or failing that HSE06's. Each of these three functionals has its own lattice, which is held. Forces were brought under 0.025 eV/Å. The charges from −2 to +2 were tried. The screened hybrid is a single point on HSE06's structure. It is r²SCAN with a share of exact exchange that follows the sheet's calculated screening, from 7% at short range to 100% at long range. Spin–orbit coupling is only in the values that name it, which are single points with any moment along the normal. Each listed charge's lowest state in the main cell was tested by our DFT code's search for lower electronic states. A charged cell is corrected to a lone defect by our own form of the dielectric-slab correction (after Komsa and others, Phys. Rev. X 4, 031044), with r²SCAN+rVV10's static polarisabilities and the far atoms' potentials. The large cell has 243 sites.", "lab_check_and_known_error": "This kind missed its lab check for levels, sites and ionisation energies, and passed it for the type of doping. The levels were measured by tunnelling in Mo and W dichalcogenides on substrates, while these sheets are free, and are themselves uncertain by 0.1 to 0.35 eV. With spin–orbit shifts added, HSE06's one-electron levels missed 21 measured depths by 0.30 eV on average (14% of the gap, against a mark of 10%), mostly by being shallower, and ordered 87% of clearly different pairs rightly. Its charge transition levels missed 12 by 0.29 eV (15%), the screened hybrid's by 0.27 (14%), and both ordered only 55% rightly. HSE06 had the measured type of doping in 24 of 26 cases, and the site, shape or spin in 10 of 14, some of them measured on thicker crystals, and two hosts' ionisation energies missed by 3% on average. Before doubtful measurements were set aside those were 25 of 29, 10 of 15 and, for three hosts, 6%. No formation energy was checked against a measurement. In r²SCAN+rVV10, and mostly in Mo and W dichalcogenides, a cell about twice as large moved formation energies and levels by 0.02 eV on average (under 1% of the mean energy or gap), though a shallow carrier's can move by 0.2. In that functional VASP repeated 49 formation energies to 0.02 eV on average (0.7% of their mean size), and 99 levels to under 0.01 eV (0.3% of the gap). In 59 cases from across this kind, a search with three times the starts found an HSE06 state that was over 0.1 eV lower (4% of a typical gap) at 10 of 195 charges, by up to 0.85 eV, though at none in a Mo or W dichalcogenide.", "definitions": "A defect counts as named while its guests stay near their sites and no other atom leaves its own by most of a bond. Other defects of the same atoms, such as swaps, weren't searched in full. Charge transition levels are thermodynamic, between the lowest shapes and spins found at each charge, and include the weakly screened energy of charging a sheet in vacuum. Of the band gaps, only the screened hybrid's and G₀W₀'s have that energy too, so a level just beyond another method's edge (a negative depth) can be inside a free sheet's gap. The screened hybrid's depths can be a few tenths of an eV too large, as its gap is mostly wider than G₀W₀'s and lacks spin–orbit coupling. A substrate or a dielectric would narrow the gap, and make donors and acceptors shallower. A carrier spreads over the cell if its mean weight on the outer half of the atoms is over 60% of that on all. A charge that is only such a carrier isn't counted, and a method that doesn't hold a charge has no value for its levels. A defect that is positive at mid-gap acts as a donor, and one that is negative as an acceptor, while a neutral one may still be a deep trap. There two charges are given where a level lies within 0.1 eV, and a neutral defect's spread carrier counts as given up. The screening length is 2π times the in-plane polarisability. One-electron levels are Kohn–Sham eigenvalues above that method's valence band, aligned by the far atoms with no charge correction. They're among the ten bands on either side of the last filled one, less those that spread over the cell. Without spin or spin–orbit coupling each holds two electrons. HSE06's solid reservoirs have r²SCAN+rVV10's cells, which are scaled to its own minimum unless they hold layers, chains or molecules. In a limit that is rich in one of the host's elements, the monolayer sets the other's, and no further compound is considered. A method in which the monolayer is unstable against its elements has no such limits. Heights count from the bent sheet, and nearest atoms are in Å from the defect's middle, with z along the normal. Moments are Hirshfeld's. A small v is a vacancy.", "notes": ["In HSE06 and r²SCAN+rVV10 neutral Ti_ad is metastable, since the same atoms are lower as another defect, which is described at the end. No barrier between them was calculated, and no other neutral value is of that form.", "At the charge -2, HSE06 didn't hold a further electron at the defect.", "In the screened hybrid the charge -1 is stable over less than 0.15 eV, which is within the method's error."], "host_values": {"lattice_constants_Å": {"HSE06": [3.159], "r²SCAN+rVV10": [3.17], "rev-vdW-DF2": [3.173]}, "bonds_in_HSE06_Å": {"W–S": [2.4]}, "band_gap_eV": {"HSE06": 2.36, "screened hybrid": 2.93, "r²SCAN+rVV10": 1.97, "rev-vdW-DF2": 1.86, "r²SCAN+rVV10 with spin–orbit coupling": 1.71, "G₀W₀ from r²SCAN, on HSE06's structure": 2.7}, "valence_band_from_the_vacuum_eV": {"HSE06": -6.11, "screened hybrid": -6.43, "r²SCAN+rVV10": -5.95, "rev-vdW-DF2": -5.93, "r²SCAN+rVV10 with spin–orbit coupling": -5.72}, "static_screening_length_in_r²SCAN+rVV10_Å": 37.7, "formation_energy_eV_per_formula_unit": {"HSE06": -2.74, "r²SCAN+rVV10": -2.55, "rev-vdW-DF2": -2.49}}, "formation_energy_when_neutral_eV": {"caution": "Some of these results are doubtful; see the notes after them.", "from hcp Ti": {"HSE06": 2.86, "r²SCAN+rVV10": 2.98, "rev-vdW-DF2": 3.18, "r²SCAN+rVV10 in the large cell": 2.99}, "notes_on_the_results": {"caution": ["At the charge 0 the same atoms were 0.7 eV lower as another defect, in HSE06, which isn't counted."]}}, "energy_released_as_the_free_neutral_atom_joins_the_sheet_eV": {"HSE06": 1.23, "r²SCAN+rVV10": 1.9, "rev-vdW-DF2": 2.23, "r²SCAN+rVV10 in the large cell": 1.89}, "charge_with_the_Fermi_level_at_mid_gap": {"HSE06": "+1", "screened hybrid": "+1", "r²SCAN+rVV10": "+1", "rev-vdW-DF2": "+1 or 0"}, "charges_stable_within_the_gap": {"HSE06": [2, 1, 0], "screened hybrid": [2, 1, 0, -1]}, "charge_transition_levels": [{"transition": "(+2/+1)", "from_the_vacuum_eV": {"HSE06": -5.85, "screened hybrid": -5.96, "r²SCAN+rVV10": -6.0, "rev-vdW-DF2": -6.11, "r²SCAN+rVV10 with spin–orbit coupling": -5.99, "r²SCAN+rVV10 in the large cell": -5.99}, "above_the_valence_band_eV": {"HSE06": 0.26, "screened hybrid": 0.47, "r²SCAN+rVV10": -0.04, "rev-vdW-DF2": -0.18, "r²SCAN+rVV10 with spin–orbit coupling": -0.27, "r²SCAN+rVV10 in the large cell": -0.04}, "below_the_conduction_band_eV": {"HSE06": 2.1, "screened hybrid": 2.46, "r²SCAN+rVV10": 2.02, "rev-vdW-DF2": 2.04, "r²SCAN+rVV10 with spin–orbit coupling": 1.98, "r²SCAN+rVV10 in the large cell": 2.01}}, {"transition": "(+1/0)", "caution": "Some of these results are doubtful; see the notes after them.", "from_the_vacuum_eV": {"HSE06": -4.41, "screened hybrid": -4.53, "r²SCAN+rVV10": -4.64, "rev-vdW-DF2": -4.93, "r²SCAN+rVV10 with spin–orbit coupling": -4.66, "r²SCAN+rVV10 in the large cell": -4.62}, "above_the_valence_band_eV": {"HSE06": 1.71, "screened hybrid": 1.9, "r²SCAN+rVV10": 1.31, "rev-vdW-DF2": 1.0, "r²SCAN+rVV10 with spin–orbit coupling": 1.06, "r²SCAN+rVV10 in the large cell": 1.33}, "below_the_conduction_band_eV": {"HSE06": 0.66, "screened hybrid": 1.03, "r²SCAN+rVV10": 0.66, "rev-vdW-DF2": 0.87, "r²SCAN+rVV10 with spin–orbit coupling": 0.65, "r²SCAN+rVV10 in the large cell": 0.64}, "notes_on_the_results": {"caution": ["At the charge 0 the same atoms were 0.7 eV lower as another defect, in HSE06, which isn't counted."]}}, {"transition": "(0/-1)", "caution": "Some of these results are doubtful; see the notes after them.", "from_the_vacuum_eV": {"HSE06": -3.43, "screened hybrid": -3.56, "r²SCAN+rVV10": -3.67, "rev-vdW-DF2": -3.92, "r²SCAN+rVV10 with spin–orbit coupling": -3.68, "r²SCAN+rVV10 in the large cell": -3.69}, "above_the_valence_band_eV": {"HSE06": 2.69, "screened hybrid": 2.88, "r²SCAN+rVV10": 2.28, "rev-vdW-DF2": 2.01, "r²SCAN+rVV10 with spin–orbit coupling": 2.04, "r²SCAN+rVV10 in the large cell": 2.26}, "below_the_conduction_band_eV": {"HSE06": -0.33, "screened hybrid": 0.05, "r²SCAN+rVV10": -0.31, "rev-vdW-DF2": -0.15, "r²SCAN+rVV10 with spin–orbit coupling": -0.33, "r²SCAN+rVV10 in the large cell": -0.29}, "notes_on_the_results": {"caution": ["At the charge 0 the same atoms were 0.7 eV lower as another defect, in HSE06, which isn't counted."]}}], "agreement_of_the_methods": "HSE06, r²SCAN+rVV10 and rev-vdW-DF2 agree on the sign of the formation energy from the elements, and span 0.32 eV, or 10% of the largest. HSE06, screened hybrid, r²SCAN+rVV10 and rev-vdW-DF2 agree on its charge at mid-gap, though a level lies close to there. From the vacuum, the 4 functionals' (+2/+1) levels span 0.26 eV, or 11% of HSE06's gap. From the vacuum, the 4 functionals' (+1/0) levels span 0.52 eV, or 22% of HSE06's gap. From the vacuum, the 4 functionals' (0/-1) levels span 0.49 eV, or 21% of HSE06's gap.", "states": [{"charge": 2, "method": "HSE06", "net_spin_μB": 2, "structure": "One Ti lies 1.55 Å beyond the sheet's outer plane of atoms, in line with a site of W along the normal, with 3 S at 2.43 Å and 1 W at 3.11 Å.", "largest_moments_μB": ["Ti 1.82"], "Bader_charges_e": ["Ti +1.43"], "one_electron_levels_in_the_gap_eV": {"HSE06": ["1.63: up, empty, 44% on Ti, 32% on S, 25% on W", "1.80 (×2): up, empty, 49% on Ti, 26% on S, 25% on W", "2.09: up, empty, 71% on Ti, 16% on W, 13% on S", "1.99: down, empty, 44% on W, 36% on S, 20% on Ti", "2.12 (×2): down, empty, 37% on S, 37% on W, 26% on Ti", "2.26 (×2): down, empty, 42% on W, 37% on S, 21% on Ti"], "r²SCAN+rVV10 with spin–orbit coupling": ["0.77: empty", "0.94: empty", "0.99: empty", "1.27: empty", "1.33: empty", "1.37: empty", "1.43: empty", "1.51: empty", "1.60: empty"]}, "charge_correction_eV": 3.69, "nearest_atoms": ["Ti 0.00 0.00 3.15", "S 0.00 1.87 1.59", "S 1.62 -0.93 1.59", "S -1.62 -0.94 1.59", "W 0.00 0.00 0.04"]}, {"charge": 1, "method": "HSE06", "net_spin_μB": 3, "structure": "One Ti lies 1.65 Å beyond the sheet's outer plane of atoms, in line with a site of W along the normal, with 3 S at 2.49 Å and 1 W at 3.19 Å.", "largest_moments_μB": ["Ti 2.40", "S 0.09", "S 0.09", "S 0.09"], "Bader_charges_e": ["Ti +1.09"], "one_electron_levels_in_the_gap_eV": {"HSE06": ["0.70 (×2): up, filled, 76% on Ti, 14% on S, 10% on W", "1.12: up, filled, 69% on Ti, 18% on S, 12% on W", "2.32 (×2): up, empty, 55% on W, 24% on S, 21% on Ti"], "r²SCAN+rVV10 with spin–orbit coupling": ["0.43 (×2): filled", "0.97: filled", "1.55: empty", "1.61: empty", "1.67 (×2): empty", "1.71: empty"]}, "charge_correction_eV": 1.01, "nearest_atoms": ["Ti 0.00 0.00 3.23", "S -1.61 -0.93 1.59", "S 0.00 1.87 1.59", "S 1.62 -0.93 1.59", "W 0.00 0.00 0.04"]}, {"charge": 0, "method": "HSE06", "net_spin_μB": 4, "structure": "One Ti lies 1.53 Å beyond the sheet's outer plane of atoms, in line with a site of W along the normal, with 3 S at 2.37, 2.40 and 2.44 Å and 1 W at 3.06 Å.", "largest_moments_μB": ["Ti 2.36", "W 0.30", "S 0.15", "S 0.14", "S 0.13", "W 0.12", "W 0.11"], "Bader_charges_e": ["Ti +1.03"], "one_electron_levels_in_the_gap_eV": {"HSE06": ["0.52: up, filled, 72% on Ti, 15% on S, 13% on W", "0.63: up, filled, 73% on Ti, 15% on S, 12% on W", "1.67: up, filled, 41% on Ti, 30% on S, 29% on W", "1.85: up, filled, 37% on W, 36% on S, 27% on Ti"], "r²SCAN+rVV10 with spin–orbit coupling": ["0.63: filled", "0.79: filled", "1.26: filled", "1.37: filled", "1.67: empty"]}, "nearest_atoms": ["Ti 0.00 0.00 3.13", "S -1.64 -0.88 1.66", "S 1.68 -0.85 1.63", "S 0.05 1.93 1.63", "W 0.02 0.05 0.07"], "next_states_found": [{"higher_by_eV": {"HSE06": 0.13}, "net_spin_μB": 2, "structure": "One Ti lies 1.58 Å beyond the sheet's outer plane of atoms, in line with a site of W along the normal, with 3 S at 2.46 Å and 1 W at 3.11 Å."}]}, {"charge": -1, "method": "HSE06", "net_spin_μB": 5, "structure": "One Ti lies 1.46 Å beyond the sheet's outer plane of atoms, in line with a site of W along the normal, with 3 S at 2.35 Å and 1 W at 3.01 Å.", "largest_moments_μB": ["Ti 2.39", "W 0.57", "S 0.20", "S 0.20", "S 0.19", "W 0.13", "W 0.13"], "Bader_charges_e": ["Ti +0.98"], "one_electron_levels_in_the_gap_eV": {"HSE06": ["1.08 (×2): up, filled, 68% on Ti, 17% on S, 15% on W", "1.96 (×2): up, filled, 35% on S, 35% on W, 30% on Ti", "1.99: up, filled, 39% on W, 37% on S, 24% on Ti"], "r²SCAN+rVV10 with spin–orbit coupling": ["1.08: filled", "1.12: filled", "1.44: filled", "1.50: filled", "1.54: filled"]}, "charge_correction_eV": 0.71, "nearest_atoms": ["Ti 0.00 0.00 3.05", "S 0.00 1.89 1.67", "S -1.64 -0.95 1.67", "S 1.64 -0.95 1.67", "W 0.00 0.00 0.05"]}], "lowest_neutral_shapes_of_the_search": [{"method": "r²SCAN+rVV10, roughly, in the small cell", "above_the_lowest_eV": 0.0, "net_spin_μB": 4, "structure": "One Ti lies 1.53 Å beyond the sheet's outer plane of atoms, in line with a site of W along the normal, with 3 S at 2.37 and 2.42 (×2) Å and 1 W at 3.07 Å."}, {"method": "r²SCAN+rVV10, roughly, in the small cell", "above_the_lowest_eV": 0.4, "net_spin_μB": 4, "structure": "One Ti lies 1.93 Å beyond the sheet's outer plane of atoms, in a hollow, with 3 S at 2.54, 2.65 and 2.69 Å."}, {"method": "r²SCAN+rVV10, roughly, in the small cell", "above_the_lowest_eV": 0.41, "net_spin_μB": 2, "structure": "One Ti lies 1.09 Å beyond the sheet's outer plane of atoms, in a hollow, with 3 S at 2.24 Å and 3 W at 3.16, 3.19 and 3.21 Å."}, {"method": "r²SCAN+rVV10, roughly, in the small cell", "above_the_lowest_eV": 0.56, "net_spin_μB": 4, "structure": "One Ti lies 1.45 Å beyond the sheet's outer plane of atoms, in a hollow, with 3 S at 2.35 and 2.40 (×2) Å and 3 W at 3.46 (×2) and 3.52 Å."}], "the_same_neutral_atoms_as_another_defect": {"lower_by_eV": {"HSE06": 0.65, "r²SCAN+rVV10": 0.78}, "method": "HSE06", "net_spin_μB": 0, "structure": "One S lies 1.97 Å outwards and 0.68 Å sideways from a site of S, with 1 Ti at 2.09 Å. From it, that site's other neighbours are 3 W at 3.62 and 4.24 (×2) Å. One Ti lies 0.58 Å outwards and 0.87 Å sideways from a site of S, with 3 S at 2.09 and 2.49 (×2) Å and 4 W at 2.73 (×2), 3.32 and 3.50 Å."}, "run_times": ["r²SCAN+rVV10 single point in our DFT code (48 atoms): 13 s on 4 vCPUs (AMD EPYC).", "r²SCAN+rVV10 rough relaxations of the search, up to eight in turn, in our DFT code, 20 runs (49 atoms): 43 to 8,334 s each on 4 vCPUs (AMD EPYC, Intel Xeon).", "relaxations with a learned potential, and not DFT (49 atoms): 11 s on one shared H100.", "relaxations with the learned potential PET-MAD, and not DFT (49 atoms): 137 s on 16 vCPUs (AMD EPYC).", "r²SCAN+rVV10 single point in our DFT code, 6 runs (108 to 109 atoms): 21 to 91 s each on 16 vCPUs (AMD EPYC).", "r²SCAN+rVV10 relaxation in our DFT code, 13 runs (109 atoms): 38 to 606 s each on 16 vCPUs (AMD EPYC, Intel Xeon).", "HSE06 single point in our DFT code (108 atoms): 15 s on one H200.", "HSE06 relaxation in our DFT code (109 atoms): 15 s on one H100.", "HSE06 relaxation in our DFT code, 6 runs (109 atoms): 17 to 33 s each on one H200.", "HSE06 relaxation in our DFT code (109 atoms): 3,203 s on 16 vCPUs (Intel Xeon 6975P-C).", "r²SCAN+rVV10 search for a lower electronic state in our DFT code, 5 runs (109 atoms): 110 to 256 s each on 16 vCPUs (AMD EPYC).", "HSE06 search for a lower electronic state in our DFT code, 5 runs (109 atoms): 27 to 76 s each on one H200.", "screened hybrid single point in our DFT code (108 atoms): 20 s on one H200.", "screened hybrid single point with a search for a lower electronic state in our DFT code, 4 runs (109 atoms): 77 to 115 s each on one H200.", "rev-vdW-DF2 single point in our DFT code (108 atoms): 19 s on 16 vCPUs (AMD EPYC).", "rev-vdW-DF2 relaxation with a search for a lower electronic state in our DFT code, 4 runs (109 atoms): 94 to 165 s each on 16 vCPUs (AMD EPYC).", "r²SCAN+rVV10 spin–orbit single point in our DFT code (108 atoms): 9 s on one H200.", "r²SCAN+rVV10 spin–orbit single point with a search for a lower electronic state in our DFT code, 3 runs (109 atoms): 24 to 29 s each on one H200.", "r²SCAN+rVV10 single point in our DFT code (243 atoms): 12 s on one H100.", "r²SCAN+rVV10 relaxation in our DFT code, 4 runs (244 atoms): 150 to 279 s each on 32 vCPUs (AMD EPYC).", "r²SCAN+rVV10 spin–orbit single point with a search for a lower electronic state in our DFT code (109 atoms): 44 s on one H100."]}